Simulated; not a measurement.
{"formula": "GdGaO3", "space_group": "R-3c", "property": "magnetic ground state among collinear orders", "method": {"name": "r²SCAN", "program": "dft", "known_error": "On compounds whose moments are Gd's in our tests, it told rightly whether a magnet has a net moment or is an antiferromagnet in 74 of 88, and gave a net moment to 14 of the 68 antiferromagnets. Its competing phases and elements may have used one too. Put on one zero, their energies agreed within 0.13 meV per atom in nine of ten, but about one magnetic run in fifty ended in another state."}, "notes": ["The moments are spins alone, and a site's is that within a sphere whose radius is about 0.4 of its atom's shortest bond.", "The gap in r²SCAN is typically 20 to 30% too narrow, by our tests."], "caution": "Some of these results are doubtful; see the notes after them.", "values": {"magnetic_order": "antiferromagnetic", "kind_of_order_is_decided_in_this_method": true, "net_moment_μB_per_formula_unit": 0.0, "site_moments_μB": {"Gd": [6.86, -6.86]}, "list_of_orders": [{"order": "the ground state's order (spins opposed in all of the Gd–Gd pairs at 3.82 Å and none at 5.35 Å)", "energy_meV_per_magnetic_atom": -1.8}, {"order": "spins opposed in 2/3 of the Gd–Gd pairs at 3.82 Å and 2/3 at 5.35 Å", "energy_meV_per_magnetic_atom": -1.1}, {"order": "spins opposed in half of the Gd–Gd pairs at 3.82 Å and all at 5.35 Å", "energy_meV_per_magnetic_atom": -1.1}, {"order": "spins opposed in half of the Gd–Gd pairs at 3.82 Å and 1/3 at 5.35 Å", "energy_meV_per_magnetic_atom": -0.8}, {"order": "parallel spins", "energy_meV_per_magnetic_atom": 0}]}, "structure": {"cell": {"a": 5.455, "c": 12.976}, "sites": [["Gd", "6a", 0, 0, 0.25], ["Ga", "6b", 0, 0, 0], ["O", "18e", 0.4154, 0, 0.25]], "relaxed_in": "r²SCAN", "starting_structure": "a calculated one from the Alexandria database"}, "ground_state": {"method": "r²SCAN", "program": "dft", "energy_above_hull_meV_per_atom": 63}, "notes_on_the_results": {"notes": ["By their coarse meshes of k-points, the list's energies can be several meV off.", "Another structure of this formula, one from the Materials Project in space group Pnma, lies 38 meV per atom below the crystal.", "Spins are opposed in all of the Gd–Gd pairs at 3.82 Å and in none at 5.35 Å. The spins form alternating (101) layers, 2.2 Å apart. The pairs that O bridges at over 140° are Gd–O–Gd at 5.35 Å (160°), all parallel.", "This is the lowest state found from six collinear starts. The list's distances and energies, per Gd, are from rougher runs with fewer k-points, on the structure relaxed from parallel spins. With the full k-points, and relaxed only where that promised a gain, this state lies 1.8 meV per Gd below parallel spins. Relaxing this order promised next to no gain, so its structure is the one to which the parallel start relaxed. The list leaves out further states, from −0.5 up."]}}